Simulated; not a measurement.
{"formula": "Ba2MnZrSe5", "space_group": "Cmc2_1", "property": "refractive index and optical absorption", "method": {"name": "r²SCAN+rVV10 by independent particles, moved to HSE06's gap, without excitons, local fields, phonons or spin–orbit coupling", "program": "dft", "known_error": "We have no test on magnets, and in our tests on 54 other crystals with direct gaps over 1.2 eV, it missed the refractive index measured below the gap by 3% on average."}, "notes": ["In a magnet one shift for all transitions is crude, and those within an ion's own shell, which colour many such crystals, are missing.", "The onsets share the error of HSE06's gap. In our tests on eight chalcogenides of divalent manganese, HSE06 missed the measured gap by 0.3 eV on average, and was about 1 eV too narrow in the one oxide.", "The remaining notes are on the crystal's structure and ground state.", "Without a U, the gap in r²SCAN+rVV10 of a compound with moments on an open d shell can be several times too narrow.", "r²SCAN+rVV10 can choose the wrong magnetic order, or give one to a crystal that really has none."], "caution": "Some of these results are doubtful; see the notes after them.", "values": {"refractive_index_at_long_wavelengths": 2.64, "electronic_permittivity": 6.99, "refractive_index_at_589_nm": 3.07, "refractive_index_at_589_nm_by_polarisation": {"along a": 3.16, "along b": 3.19, "along c": 2.84}, "birefringence_at_long_wavelengths": 0.192, "birefringence_at_589_nm": 0.353, "abbe_number": null, "onset_of_direct_absorption_at_1_per_μm_eV": 1.63, "onset_above_band_gap_eV": 0.31, "onset_of_direct_absorption_at_10_per_μm_eV": 2.51, "direct_absorption_at_589_nm_per_μm": 2.0, "efficiency_of_an_ideal_solar_cell_0.5_μm_thick_by_direct_absorption_percent": 23.0}, "structure": {"cell": {"a": 4.17, "b": 18.48, "c": 13.121}, "sites": [["Ba", "4a", 0, 0.1116, 0], ["Ba", "4a", 0, 0.127, 0.374], ["Mn", "4a", 0, 0.4389, 0.2429], ["Zr", "4a", 0, 0.2073, 0.6682], ["Se", "4a", 0, 0.0603, 0.6372], ["Se", "4a", 0, 0.2873, 0.0334], ["Se", "4a", 0, 0.3059, 0.3102], ["Se", "4a", 0, 0.3483, 0.6835], ["Se", "4a", 0, 0.5007, 0.4077]], "relaxed_in": "r²SCAN+rVV10", "starting_structure": "a calculated one from the Alexandria database"}, "ground_state": {"method": "r²SCAN+rVV10", "program": "dft", "energy_above_hull_meV_per_atom": 27, "magnetic_order": "antiferromagnetic"}, "notes_on_the_results": {"notes": ["Every transition is moved up by 0.53 eV, which makes the least direct gap 1.39 eV, as in HSE06. The band gap in HSE06 is 1.32 eV, and without phonons nothing is absorbed between the two.", "The transition across r²SCAN+rVV10's least direct gap is weak: its Kane energy 2|p|²/m is 0.02 eV, as a mean over polarisations (0.00 along a, 0.05 along b and 0.00 along c). The first transition at that point whose mean Kane energy is 1 eV or more lies 1.76 eV higher.", "Some polarisation reaches 1 per μm at 1.54 eV, and at 2.00 eV all of them do, a spread of 0.46 eV. By axis, it is first reached at 1.54 eV along a, 1.94 eV along b and 2.00 eV along c.", "Up to 8 eV, the mean ε₂, smoothed by 0.1 eV, has peaks of 5.0 at 2.8 eV, 6.3 at 3.5 eV and 7.8 at 7.0 eV.", "Light of 589 nm lies above the direct gap, so the index there is the real part of a complex one, which we haven't tested and which can change fast with the wavelength. The mean index rises by 0.4375 from 656 to 486 nm, for an Abbe number of 4.7, which doesn't count, since the crystal absorbs at or near those wavelengths.", "Sunlight (AM1.5G) offers 35.4 mA/cm² above the band gap of 1.32 eV, of which a film 500 nm thick on a mirror, with no reflection at its front, absorbs 24.6 by direct transitions. With only the radiative loss of a perfect absorber with that gap, a film's efficiency would be 23.0%.", "The order of its spins splits polarisations that the given structure makes alike, so the spread of the onsets is unsure, and the birefringence may owe something to that order."]}, "run_times": {"this_property": ["HSE06 single point with band energies (36 atoms, 6 k-points, bands at 7 k-points, spin-polarised): 3.5 min on 32 vCPUs (AMD EPYC).", "r²SCAN+rVV10 single point with independent-particle optics, 2 runs (36 atoms, 40 k-points, spin-polarised): 3.4 min (1 k-point for the optics, 135 empty bands) and 3.3 h (259 empty bands, k·p interpolation between the k-points) on 16 vCPUs (AMD EPYC).", "Together these used 56 vCPU-hours."]}}